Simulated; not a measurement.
{"formula": "YScSe3", "space_group": "Pnma", "property": "orbital make-up of the electronic states", "method": {"name": "r²SCAN, with Löwdin's projections of the states", "program": "our DFT code", "known_error": "In our tests on 61 crystals, our DFT code and VASP agreed within 0.05 eV on a centre and 1 point on a share nine times in ten, but another choice of orbitals often changes a share by 10 to 60% of itself, and typically moves a centre by 0.1 eV, or by 0.3 for an early metal's d and 0.7 for a metal's p."}, "notes": ["Our DFT code projects the states on free atoms' orbitals, made orthogonal by Löwdin's method, and our own script averages over energy, so counts and shares are approximate.", "A shell's centre is the mean energy of the middle 80% of its filled states, over all its element's atoms, and its marks are the means around their 10% and 90% points. Its count includes its share of the bonds, so a formally empty shell has one too.", "Energies are from the valence-band top, and states are counted down to −17 eV. A shell may have gaps between its marks, so its centre is a mean and needn't be a level. Weight in a distant band can pull a mark far out, and the centre too.", "The shares of the highest filled and the lowest empty state are means over any states that are degenerate with them. Those within 0.3 eV can differ, since a flatter band nearby can outweigh that state.", "The rest of the states lies in shells that aren't named, such as most elements' outer s, or in no orbital, as between the atoms. Most metals' empty p shells aren't projected on, so their neighbours' counts and shares take in part of that weight.", "The d shells of Y and Sc are wide enough to take in part of the neighbours' states, so their weight in the filled states can be too high.", "These states are calculated without spin–orbit coupling, which would split Se 4p.", "The remaining notes are on the crystal's structure and ground state.", "The gap in r²SCAN is typically 20 to 30% too narrow, by our tests."], "values": {"filled_shells": {"Y 4d": {"electrons_per_atom": 1.7, "centre_eV": null, "lower_mark_eV": null, "upper_mark_eV": -1.2}, "Sc 3d": {"electrons_per_atom": 1.6, "centre_eV": null, "lower_mark_eV": null, "upper_mark_eV": -1.1}, "Se 4p": {"electrons_per_atom": 4.7, "centre_eV": -2.36, "lower_mark_eV": -4.0, "upper_mark_eV": -0.9}}, "shares_within_0.3_eV_of_the_valence_band_top_percent": {"Se 4p": 91, "Sc 3d": 4, "Y 4d": 3, "the rest": 2}, "shares_within_0.3_eV_of_the_conduction_band_bottom_percent": {"Sc 3d": 67, "Y 4d": 21, "Se 4p": 6, "the rest": 6}, "shares_of_the_highest_filled_state_percent": {"Se 4p": 94, "Y 4d": 5, "the rest": 2}, "shares_of_the_lowest_empty_state_percent": {"Sc 3d": 57, "Y 4d": 32, "Se 4p": 5, "the rest": 6}}, "structure": {"cell": {"a": 7.321, "b": 9.966, "c": 6.662}, "sites": [["Y", "4c", 0.1065, 0.25, 0.4559], ["Sc", "4a", 0, 0, 0], ["Se", "4c", 0.4541, 0.25, 0.6476], ["Se", "8d", 0.1824, 0.5712, 0.6731]], "relaxed_in": "r²SCAN", "starting_structure": "a calculated one from the Alexandria database"}, "ground_state": {"method": "r²SCAN", "program": "our DFT code", "energy_above_hull_meV_per_atom": 22, "magnetic_order": "none"}, "notes_on_the_results": {"notes": ["Part of Y 4d lies far down, among the s bands, which pull its lower mark down to −11.2 eV, and can pull its centre too, which comes out at −3.30 eV, so neither is given as a value.", "Part of Sc 3d lies far down, among the s bands, which pull its lower mark down to −8.4 eV, and can pull its centre too, which comes out at −2.65 eV, so neither is given as a value."]}, "run_times": {"this_property": ["Our DFT code, r²SCAN single point with density of states (20 atoms, 48 k-points, 432-point k-mesh for the density of states): 65 s on 16 vCPUs (AMD EPYC)."]}}